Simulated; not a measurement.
{"formula": "Ba2Ca2Ni3C5", "space_group": "C2/m", "property": "optical response and colour of a metal", "method": {"name": "r²SCAN", "program": "dft", "known_error": "In our tests on 21 metals, its reflectance near 633 nm missed the measured one by 4 percentage points in the median, but by 19 to 28 in copper, TiN and AuAl₂, and in an earlier test by 38 in VN."}, "notes": ["The spectrum is that of independent particles, without local fields or spin–orbit coupling. The free electrons' damping isn't calculated, but taken as 0.1 eV. The transitions between bands are smeared by 0.1 eV, and their lifetimes, which would smooth peaks and dips, are left out.", "A reflectance is a flat surface's at normal incidence, and the colour is that of its mirror reflection in daylight. They and ε are means over polarisations. The film is free-standing and has that mean ε, and the sunlight is AM1.5G. The sphere is far smaller than the wavelength, and a value for a range is a mean over photon energy."], "caution": "Some of these results are doubtful; see the notes after them.", "values": {"unscreened_plasma_energy_of_free_electrons_eV": null, "polarisation_of_plasmon_and_onset": "none, as they are those of the mean ε", "lowest_plasmon_eV": null, "interband_onset_eV": null, "reflectance_percent": {"450 nm": 33, "550 nm": 33, "633 nm": 35, "650 nm": 36}, "permittivity_at_633_nm": {"ε1": 3.7, "ε2": 8.8}, "interband_ε2": {"0.5 eV": 13, "0.75 eV": 15, "1 eV": 18, "1.25 eV": 12, "1.5 eV": 10, "2 eV": 8.8, "3 eV": 6.6, "5 eV": 3.8}, "colour_CIELAB": {"L*": 64, "a*": 2, "b*": 0, "C*": 2}, "sunlight_absorbed_by_an_opaque_piece_percent": 63, "daylight_through_a_10_nm_film_percent": 47, "width_of_hyperbolic_range_eV": 0.0, "absorption_of_a_small_sphere_in_water_um2_per_um3": {"400 to 700 nm": 19, "700 to 1350 nm": 7.5}, "mean_interband_ε2_from_800_to_2500_nm": 14}, "structure": {"cell": {"a": 11.418, "b": 3.873, "c": 10.491, "beta": 111.72}, "sites": [["Ba", "4i", 0.0872, 0, 0.3879], ["Ca", "4i", 0.2624, 0, 0.853], ["Ni", "2a", 0, 0, 0], ["Ni", "4i", 0.4439, 0, 0.1399], ["C", "2b", 0, 0.5, 0], ["C", "4i", 0.3314, 0, 0.366], ["C", "4i", 0.3823, 0, 0.2748]], "relaxed_in": "r²SCAN", "starting_structure": "a calculated one, made by putting other elements into a structure from the Materials Project or the Crystallography Open Database and relaxing it with the learned potential PET-OMat"}, "ground_state": {"method": "r²SCAN", "program": "dft", "energy_above_hull_meV_per_atom": 9, "magnetic_order": "none"}, "notes_on_the_results": {"notes": ["In this method it is a semimetal, whose few free carriers depend on how the Fermi level is smeared. Their plasma energy comes out about 1.4 eV (1.8 at 6° from c, 1.4 along b and 0.7 nearly perpendicular to the bc plane), which is too rough to count as a value, and the plasmon gets none either.", "Up to 8 eV, the mean ε₂ of the transitions between bands has local peaks of 18 at 1.0 eV and 4.2 at 5.8 eV. It is already over 1 at 0.3 eV, the lowest energy that is looked at, so no onset is given.", "At 633 nm, by axis, ε is −0.28 + 4.9i along b, 4.0 + 17i at 11° from c and 7.4 + 4.7i at 33° from a. Depending on the polarisation, the reflectance runs from 26 to 48%, a contrast of 22 points.", "Between 0.5 and 5 eV, a small sphere of it in water absorbs with its most prominent peak at 3.80 eV, where its cross-section for each volume is 47 μm² per μm³ and ε is −2.1 + 5.2i for the polarisation that absorbs most. The sphere's plasmon needs ε₁ near −3.5 and a small ε₂.", "From 2.32 eV to 4.19 eV, ε₁ is negative for one polarisation and positive for another, and that is the widest of several such stretches. But to count as hyperbolic it has to be larger in size than ε₂ in both, and no such range is 0.05 eV wide. Within that stretch it comes nearest at 3.76 eV, where ε is −2.2 + 5.5i at 24° from c and 1.9 + 3.8i at 46° from a."]}, "run_times": {"this_property": ["r²SCAN single point with independent-particle optics (12 atoms, 288 k-points, 99 empty bands, k·p interpolation between the k-points): 12 min on 16 vCPUs (AMD EPYC)."]}}